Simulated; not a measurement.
{"series": "F atoms in place of O in amorphous In–Ga–Zn oxides with In:Ga = 1:1", "what_changes": "Zn's share of the cations, and the rate of cooling where the members' names differ in it", "about": "These values are gathered from the members' own records, and the series may have further members that aren't given here. A pair of members is compared in the methods that have both. The methods disagree on it if two put it in opposite orders, each by more than any stated margin, and it's otherwise too close to tell if one is within that margin. Signs are counted likewise. A percentage is null where the mean size is within the margin. Agreement between methods doesn't show that they're right.", "quantities": [{"quantity": "the mean over sites of the barrier of the lowest hop found at charge +1 (F moves to another place), in eV", "methods_and_checks": ["Plane-wave PAW DFT in our DFT code, in periodic amorphous cells of about 72 metal atoms that a learned potential quenched and r²SCAN relaxed. r²SCAN found the structures, and the hybrids are single points there. DD-PBE0 has 1/ε∞ of exact exchange, and HISS is a double range-separated hybrid. Each site is an O that was chosen at random, apart from its cell's others. \"HSE06, relaxed\" is no single point, but has each structure converged again in HSE06. At each charge DFT relaxed starting structures about the site. Where a first round of those gave a form of the wanted sort, with an even number of electrons, a learned potential proposed more. The lowest form of that sort was taken, which needn't be the lowest in the cell. Where hops were searched, it then settled, step by step, into any lower minimum that it reaches with its charge kept, either over less than 0.2 eV or, if that minimum is no hop away, by a way no higher than its lowest hop. The film wasn't annealed about it. At +1 it's the ion F⁻ at the chosen O's site, or within 2.5 Å of it. At −1, r²SCAN searched for a form that traps two further electrons on metals, of which one lies within 4.2 Å of that site or of the ion. Where there is none, or the level (+1/−1) lies over the conduction edge, it's a shallow donor as far as this search shows, and any such trap is at most metastable. Its starts had the ion at or beside its site, so that form and level are for an ion that has had no time to diffuse away. Parting into a neutral vacancy and a distant ion is often lower, and is estimated apart, where both were calculated. That adds the vacancy's formation energy to that of the added ion that is its cell's lowest in r²SCAN, with no interaction or barrier. Charge 0 wasn't searched, since all three traps of one electron that we tested gave it to the band in a larger cell. A hop moves the defect by over 1.5 Å, or changes which anions are bonded to each other. It keeps its charge all the way, and in r²SCAN has a barrier back of at least 0.15 eV. Ways on which the charge leaves for a band weren't aimed at, and don't count. A move of under 2.5 Å counts only if the ion both loses a metal and gains one. Changing places with an O was hardly searched. A hop may only cross the void that it's in, and leaving that can take several times as much, so the lowest doesn't show how mobile it is. Its hops were aimed at places between the film's atoms. Most leave its own site vacant, though an O may move in. Those by way of a second vacancy, which may be far lower, weren't searched. A hop's barrier is r²SCAN's highest saddle over the start, with no zero-point energy or correction for images. Where it has several, those within 0.1 eV of that one were tested too, and some lower ones, as where its prefactor is large. Its rate adds the waiting time over any of them that lengthens the wait by a quarter or more in some method. An untested one may still be the slowest. A rate is along that one way, and counts no time in any minimum but the start. A hop's end may fall further. A single hop may be undone, so these aren't the activation energies of diffusion. A hop is a site's lowest of its sort in r²SCAN, even where the defect would sooner ionise. A site has no value where none of that sort was converged, and may have none where its search suggests a lower one, so those that have one needn't be typical. Nor has it one in a method in which the hop is shallow, with a filled level at its start or a counted saddle over the conduction edge or within 0.3 eV of it. Of a site's hops that end with the same sort of bonds among anions, only the lowest counts, and none does where a lower way was left unjoined. Two sites that lead to one form and hop count once. The methods share their sites, so they can agree on a difference that is only the sites' scatter. At 14 sites of seven such defects in two compositions, r²SCAN's search was repeated with about twice the starts and paths. Two, of F and Cl in an O's place, found lower starts and hadn't ended. Of the others' 14 lowest barriers, eight stayed within 0.05 eV, and six fell, by 3 to 23%, so a lower hop is often missed. Converged again in cells four times as large, in r²SCAN at the lower cutoff, 13 barriers moved by 0.06 eV (root mean square; 4% of their mean), and one of them by about 20%. Another, which moves 26 atoms, didn't converge there. At the same structures, 94 r²SCAN barriers, none of them O₂'s, differed in VASP by 0.05 eV (root mean square; 4% of their mean), and the oxide ion's by 9%. Against the RPA at the same structures, 131 barriers of F, Cl, N₂ and the oxide ion differed by 8% in r²SCAN, 4% in HSE06, 5% in DD-PBE0 and 14% in HISS (root mean squares, over their mean of 1.3 eV). These defects' prefactors weren't tested, and nor was the harmonic approximation. We know of no measured barrier or rate that is surely this defect's, so these values are unchecked."], "members": [{"member": "In:Ga:Zn = 1:1:0, cooled at 10 K/ps", "note": "Over 14 of 16 sites, with a standard error of about 0.19.", "r²SCAN": 1.23, "HSE06": 1.25, "DD-PBE0": 1.26, "HISS": 1.34, "HSE06, relaxed": 1.24}, {"member": "In:Ga:Zn = 2:2:1, cooled at 10 K/ps", "note": "Over 14 of 16 sites, with a standard error of about 0.13.", "r²SCAN": 1.61, "HSE06": 1.66, "DD-PBE0": 1.69, "HISS": 1.79, "HSE06, relaxed": 1.66}, {"member": "In:Ga:Zn = 1:1:1, cooled at 10 K/ps", "note": "Over 26 of 32 sites, with a standard error of about 0.10.", "r²SCAN": 1.76, "HSE06": 1.8, "DD-PBE0": 1.81, "HISS": 1.89, "HSE06, relaxed": 1.79}, {"member": "In:Ga:Zn = 1:1:2, cooled at 30 K/ps", "note": "Over 11 of 16 sites, with a standard error of about 0.14. Those that have it needn't be typical.", "r²SCAN": 1.56, "HSE06": 1.62, "DD-PBE0": 1.63, "HISS": 1.69, "HSE06, relaxed": 1.62}, {"member": "In:Ga:Zn = 1:1:4, cooled at 10 K/ps", "note": "Over 11 of 12 sites, with a standard error of about 0.20.", "r²SCAN": 1.44, "HSE06": 1.5, "DD-PBE0": 1.51, "HISS": 1.62, "HSE06, relaxed": 1.5}], "agreement": {"margin": 0.28, "all methods": {"on_each_member's_sign": {"agree": 5, "disagree": 0}, "on_each_pair's_order": {"agree": 3, "disagree": 0, "too_close_to_tell": 7}}, "HSE06 against r²SCAN": {"on_each_member's_sign": {"agree": 5, "disagree": 0}, "on_each_pair's_order": {"agree": 4, "disagree": 0, "too_close_to_tell": 6}, "mean_difference": 0.046, "mean_absolute_difference_as_percent_of_the_mean_size": 3.0, "mean_absolute_difference_in_changes_between_members_as_percent_of_their_mean_size": null}, "DD-PBE0 against r²SCAN": {"on_each_member's_sign": {"agree": 5, "disagree": 0}, "on_each_pair's_order": {"agree": 4, "disagree": 0, "too_close_to_tell": 6}, "mean_difference": 0.06, "mean_absolute_difference_as_percent_of_the_mean_size": 3.9, "mean_absolute_difference_in_changes_between_members_as_percent_of_their_mean_size": null}, "HISS against r²SCAN": {"on_each_member's_sign": {"agree": 5, "disagree": 0}, "on_each_pair's_order": {"agree": 3, "disagree": 0, "too_close_to_tell": 7}, "mean_difference": 0.146, "mean_absolute_difference_as_percent_of_the_mean_size": 9.6, "mean_absolute_difference_in_changes_between_members_as_percent_of_their_mean_size": null}, "HSE06, relaxed against r²SCAN": {"on_each_member's_sign": {"agree": 5, "disagree": 0}, "on_each_pair's_order": {"agree": 4, "disagree": 0, "too_close_to_tell": 6}, "mean_difference": 0.042, "mean_absolute_difference_as_percent_of_the_mean_size": 2.8, "mean_absolute_difference_in_changes_between_members_as_percent_of_their_mean_size": null}}}, {"quantity": "the mean over sites of log10 of the rate per second of the lowest hop found at charge +1 (F moves to another place), at 400 °C", "methods_and_checks": ["Plane-wave PAW DFT in our DFT code, in periodic amorphous cells of about 72 metal atoms that a learned potential quenched and r²SCAN relaxed. r²SCAN found the structures, and the hybrids are single points there. DD-PBE0 has 1/ε∞ of exact exchange, and HISS is a double range-separated hybrid. Each site is an O that was chosen at random, apart from its cell's others. \"HSE06, relaxed\" is no single point, but has each structure converged again in HSE06. At each charge DFT relaxed starting structures about the site. Where a first round of those gave a form of the wanted sort, with an even number of electrons, a learned potential proposed more. The lowest form of that sort was taken, which needn't be the lowest in the cell. Where hops were searched, it then settled, step by step, into any lower minimum that it reaches with its charge kept, either over less than 0.2 eV or, if that minimum is no hop away, by a way no higher than its lowest hop. The film wasn't annealed about it. At +1 it's the ion F⁻ at the chosen O's site, or within 2.5 Å of it. At −1, r²SCAN searched for a form that traps two further electrons on metals, of which one lies within 4.2 Å of that site or of the ion. Where there is none, or the level (+1/−1) lies over the conduction edge, it's a shallow donor as far as this search shows, and any such trap is at most metastable. Its starts had the ion at or beside its site, so that form and level are for an ion that has had no time to diffuse away. Parting into a neutral vacancy and a distant ion is often lower, and is estimated apart, where both were calculated. That adds the vacancy's formation energy to that of the added ion that is its cell's lowest in r²SCAN, with no interaction or barrier. Charge 0 wasn't searched, since all three traps of one electron that we tested gave it to the band in a larger cell. A hop moves the defect by over 1.5 Å, or changes which anions are bonded to each other. It keeps its charge all the way, and in r²SCAN has a barrier back of at least 0.15 eV. Ways on which the charge leaves for a band weren't aimed at, and don't count. A move of under 2.5 Å counts only if the ion both loses a metal and gains one. Changing places with an O was hardly searched. A hop may only cross the void that it's in, and leaving that can take several times as much, so the lowest doesn't show how mobile it is. Its hops were aimed at places between the film's atoms. Most leave its own site vacant, though an O may move in. Those by way of a second vacancy, which may be far lower, weren't searched. A hop's barrier is r²SCAN's highest saddle over the start, with no zero-point energy or correction for images. Where it has several, those within 0.1 eV of that one were tested too, and some lower ones, as where its prefactor is large. Its rate adds the waiting time over any of them that lengthens the wait by a quarter or more in some method. An untested one may still be the slowest. A rate is along that one way, and counts no time in any minimum but the start. A hop's end may fall further. A single hop may be undone, so these aren't the activation energies of diffusion. A hop is a site's lowest of its sort in r²SCAN, even where the defect would sooner ionise. A site has no value where none of that sort was converged, and may have none where its search suggests a lower one, so those that have one needn't be typical. Nor has it one in a method in which the hop is shallow, with a filled level at its start or a counted saddle over the conduction edge or within 0.3 eV of it. Of a site's hops that end with the same sort of bonds among anions, only the lowest counts, and none does where a lower way was left unjoined. Rates are from harmonic transition-state theory with quantum modes and no thermal expansion, times Skodje and Truhlar's tunnelling factor for a parabolic barrier. A prefactor is one saddle's rate divided by exp(−barrier/kT), so it includes the zero-point energy, which the barrier leaves out. Every method's rate has r²SCAN's prefactor, in which any other mode within 15 cm⁻¹ of zero counts as 15. Two sites that lead to one form and hop count once. The methods share their sites, so they can agree on a difference that is only the sites' scatter. At 14 sites of seven such defects in two compositions, r²SCAN's search was repeated with about twice the starts and paths. Two, of F and Cl in an O's place, found lower starts and hadn't ended. Of the others' 14 lowest barriers, eight stayed within 0.05 eV, and six fell, by 3 to 23%, so a lower hop is often missed. Converged again in cells four times as large, in r²SCAN at the lower cutoff, 13 barriers moved by 0.06 eV (root mean square; 4% of their mean), and one of them by about 20%. Another, which moves 26 atoms, didn't converge there. At the same structures, 94 r²SCAN barriers, none of them O₂'s, differed in VASP by 0.05 eV (root mean square; 4% of their mean), and the oxide ion's by 9%. Against the RPA at the same structures, 131 barriers of F, Cl, N₂ and the oxide ion differed by 8% in r²SCAN, 4% in HSE06, 5% in DD-PBE0 and 14% in HISS (root mean squares, over their mean of 1.3 eV). These defects' prefactors weren't tested, and nor was the harmonic approximation. We know of no measured barrier or rate that is surely this defect's, so these values are unchecked."], "members": [{"member": "In:Ga:Zn = 1:1:0, cooled at 10 K/ps", "note": "Over 13 of 16 sites, with a standard error of about 1.46.", "r²SCAN": 3.6, "HSE06": 3.5, "DD-PBE0": 3.4, "HISS": 2.9, "HSE06, relaxed": 3.6}, {"member": "In:Ga:Zn = 2:2:1, cooled at 10 K/ps", "note": "Over 14 of 16 sites, with a standard error of about 0.91.", "r²SCAN": 1.1, "HSE06": 0.7, "DD-PBE0": 0.6, "HISS": -0.2, "HSE06, relaxed": 0.8}, {"member": "In:Ga:Zn = 1:1:1, cooled at 10 K/ps", "note": "Over 25 of 32 sites, with a standard error of about 0.78. Those that have it needn't be typical.", "r²SCAN": 0.3, "HSE06": 0.1, "DD-PBE0": -0.1, "HISS": -0.7, "HSE06, relaxed": 0.1}, {"member": "In:Ga:Zn = 1:1:2, cooled at 30 K/ps", "note": "Over 10 of 16 sites, with a standard error of about 1.20. Those that have it needn't be typical.", "r²SCAN": 1.3, "HSE06": 0.9, "DD-PBE0": 0.8, "HISS": 0.4, "HSE06, relaxed": 0.9}, {"member": "In:Ga:Zn = 1:1:4, cooled at 10 K/ps", "note": "Over 11 of 12 sites, with a standard error of about 1.50.", "r²SCAN": 2.9, "HSE06": 2.5, "DD-PBE0": 2.4, "HISS": 1.6, "HSE06, relaxed": 2.5}], "agreement": {"margin": 2.12, "all methods": {"on_each_member's_sign": {"agree": 1, "disagree": 0, "too_close_to_tell": 4}, "on_each_pair's_order": {"agree": 4, "disagree": 0, "too_close_to_tell": 6}}, "HSE06 against r²SCAN": {"on_each_member's_sign": {"agree": 2, "disagree": 0, "too_close_to_tell": 3}, "on_each_pair's_order": {"agree": 4, "disagree": 0, "too_close_to_tell": 6}, "mean_difference": -0.3, "mean_absolute_difference_as_percent_of_the_mean_size": null, "mean_absolute_difference_in_changes_between_members_as_percent_of_their_mean_size": null}, "DD-PBE0 against r²SCAN": {"on_each_member's_sign": {"agree": 2, "disagree": 0, "too_close_to_tell": 3}, "on_each_pair's_order": {"agree": 4, "disagree": 0, "too_close_to_tell": 6}, "mean_difference": -0.42, "mean_absolute_difference_as_percent_of_the_mean_size": null, "mean_absolute_difference_in_changes_between_members_as_percent_of_their_mean_size": null}, "HISS against r²SCAN": {"on_each_member's_sign": {"agree": 1, "disagree": 0, "too_close_to_tell": 4}, "on_each_pair's_order": {"agree": 4, "disagree": 0, "too_close_to_tell": 6}, "mean_difference": -1.04, "mean_absolute_difference_as_percent_of_the_mean_size": null, "mean_absolute_difference_in_changes_between_members_as_percent_of_their_mean_size": null}, "HSE06, relaxed against r²SCAN": {"on_each_member's_sign": {"agree": 2, "disagree": 0, "too_close_to_tell": 3}, "on_each_pair's_order": {"agree": 4, "disagree": 0, "too_close_to_tell": 6}, "mean_difference": -0.26, "mean_absolute_difference_as_percent_of_the_mean_size": null, "mean_absolute_difference_in_changes_between_members_as_percent_of_their_mean_size": null}}}, {"quantity": "the mean over sites of the level (+1/−1) from the conduction edge, in eV", "methods_and_checks": ["Plane-wave PAW DFT in our DFT code, in periodic amorphous cells of about 72 metal atoms that a learned potential quenched and r²SCAN relaxed. r²SCAN found the structures, and the hybrids are single points there. DD-PBE0 has 1/ε∞ of exact exchange, and HISS is a double range-separated hybrid. Each site is an O that was chosen at random, apart from its cell's others. \"HSE06, relaxed\" is no single point, but has each structure converged again in HSE06. At each charge DFT relaxed starting structures about the site. Where a first round of those gave a form of the wanted sort, with an even number of electrons, a learned potential proposed more. The lowest form of that sort was taken, which needn't be the lowest in the cell. Where hops were searched, it then settled, step by step, into any lower minimum that it reaches with its charge kept, either over less than 0.2 eV or, if that minimum is no hop away, by a way no higher than its lowest hop. The film wasn't annealed about it. At +1 it's the ion F⁻ at the chosen O's site, or within 2.5 Å of it. At −1, r²SCAN searched for a form that traps two further electrons on metals, of which one lies within 4.2 Å of that site or of the ion. Where there is none, or the level (+1/−1) lies over the conduction edge, it's a shallow donor as far as this search shows, and any such trap is at most metastable. Its starts had the ion at or beside its site, so that form and level are for an ion that has had no time to diffuse away. Parting into a neutral vacancy and a distant ion is often lower, and is estimated apart, where both were calculated. That adds the vacancy's formation energy to that of the added ion that is its cell's lowest in r²SCAN, with no interaction or barrier. Charge 0 wasn't searched, since all three traps of one electron that we tested gave it to the band in a larger cell. A formation energy has the Fermi level at the same method's conduction edge, counts F from ½F₂ and O from ½O₂ at rest, and has Kumagai and Oba's correction for a charge's images. A level (q/q′) is the Fermi level at which those charges' lowest forms tie. Unless they say otherwise, levels are counted from the same method's conduction edge in the perfect cell, with its atoms at rest, so a positive one is in the band. The valence edge is that cell's highest filled level, and a level under it means that the holes would rather be in the band. Two charges' forms may lie at different places, and what is calculated from both then includes the energy of that move. A site that has no such form, as one that traps nothing, has no value. Two sites that lead to one form count once. The methods share their sites, so they can agree on a difference that is only the sites' scatter. At 30 sites of ten such defects in three compositions, r²SCAN's search was repeated with up to twice the starts and other random shakes. Of their 55 forms, 51 kept their energy within 0.05 eV. The other four differed by 0.3 to 0.5 eV (20 to 35% of r²SCAN's mean gap), two each way, so a search can miss a lower form. The two that fell were among the five traps beside F or Cl, so the level (+1/−1) may well be too high, there by 0.15 eV. In cells four times as large, relaxed again in r²SCAN at the lower cutoff and with no new search, 55 formation energies moved by 0.13 eV, and 39 levels by 0.12 (root mean squares; both about 9% of that gap). Those of charged added O, of two holes and of two trapped electrons moved by up to 0.5. At the same structures, 16 r²SCAN levels differed in VASP by 0.04 eV, and 47 formation energies by 0.08 (root mean squares; 3 and 6% of that gap). From each method's conduction edge, 27 two-electron levels of added O, and of N, F or Cl in an O's place, lay on average 0.60 eV higher in r²SCAN than in the RPA with G₀W₀'s edge, and 0.42 higher in HSE06 (20 and 14% of G₀W₀'s gap). DD-PBE0's and HISS's differed from the RPA's by 2 and 4% of it (root mean squares). No energy or level of this defect in an amorphous film was compared with a measurement, so those and their trends with composition are unchecked. In crystals, the enthalpies of making ZnF₂ and GaF₃ from their metals' oxides and F₂, with O₂ given off, were compared with measured ones, at 298 K and with r²SCAN's harmonic modes. HSE06's were 2.5% off (0.05 eV for each F; a root mean square), within our bar of 0.2 eV, r²SCAN's and DD-PBE0's 3%, and HISS's 6%. In crystalline In₂O₃ and ZnO, r²SCAN's search found no form that traps further electrons. That agrees with measured films of In₂O₃ and (Mg,Zn)O, in which F is a shallow donor, though most of their F gives no carrier. HSE06's gap of amorphous InGaZnO₄ is 21% under measured ones, and DD-PBE0's and HISS's are 8 to 9% over."], "members": [{"member": "In:Ga:Zn = 1:1:0, cooled at 10 K/ps", "note": "Over 15 of 16 sites, with a standard error of about 0.08. It leaves out the 1 at which r²SCAN found no trap. At 8 of the 15 the trap is shallow in r²SCAN, and a larger cell may not hold it. Hops were searched at 16 sites, which lets a form settle lower.", "r²SCAN": 0.98, "HSE06": 0.82, "DD-PBE0": 0.43, "HISS": 0.53, "HSE06, relaxed": 0.78}, {"member": "In:Ga:Zn = 2:2:1, cooled at 10 K/ps", "note": "Over 14 of 16 sites, with a standard error of about 0.07. It leaves out the 1 at which r²SCAN found no trap. At 11 of the 14 the trap is shallow in r²SCAN, and a larger cell may not hold it. Hops were searched at 16 sites, which lets a form settle lower.", "r²SCAN": 0.9, "HSE06": 0.69, "DD-PBE0": 0.29, "HISS": 0.41, "HSE06, relaxed": 0.64}, {"member": "In:Ga:Zn = 1:1:1, cooled at 10 K/ps", "note": "Over 28 of 32 sites, with a standard error of about 0.07. It leaves out the 1 at which r²SCAN found no trap. At 18 of the 28 the trap is shallow in r²SCAN, and a larger cell may not hold it. Hops were searched at 32 sites, which lets a form settle lower.", "r²SCAN": 1.0, "HSE06": 0.83, "DD-PBE0": 0.45, "HISS": 0.59, "HSE06, relaxed": 0.79}, {"member": "In:Ga:Zn = 1:1:2, cooled at 30 K/ps", "note": "Over 13 of 16 sites, with a standard error of about 0.08. At 10 of the 13 the trap is shallow in r²SCAN, and a larger cell may not hold it. Hops were searched at 16 sites, which lets a form settle lower.", "r²SCAN": 0.74, "HSE06": 0.56, "DD-PBE0": 0.17, "HISS": 0.34, "HSE06, relaxed": 0.53}, {"member": "In:Ga:Zn = 1:1:4, cooled at 10 K/ps", "note": "Over 12 of 12 sites, with a standard error of about 0.08. At 8 of the 12 the trap is shallow in r²SCAN, and a larger cell may not hold it. Hops were searched at 12 sites, which lets a form settle lower.", "r²SCAN": 0.94, "HSE06": 0.75, "DD-PBE0": 0.38, "HISS": 0.5, "HSE06, relaxed": 0.72}], "agreement": {"margin": 0.12, "all methods": {"on_each_member's_sign": {"agree": 5, "disagree": 0}, "on_each_pair's_order": {"agree": 3, "disagree": 0, "too_close_to_tell": 7}}, "HSE06 against r²SCAN": {"on_each_member's_sign": {"agree": 5, "disagree": 0}, "on_each_pair's_order": {"agree": 4, "disagree": 0, "too_close_to_tell": 6}, "mean_difference": -0.182, "mean_absolute_difference_as_percent_of_the_mean_size": 20.0, "mean_absolute_difference_in_changes_between_members_as_percent_of_their_mean_size": null}, "DD-PBE0 against r²SCAN": {"on_each_member's_sign": {"agree": 5, "disagree": 0}, "on_each_pair's_order": {"agree": 3, "disagree": 0, "too_close_to_tell": 7}, "mean_difference": -0.568, "mean_absolute_difference_as_percent_of_the_mean_size": 62.3, "mean_absolute_difference_in_changes_between_members_as_percent_of_their_mean_size": null}, "HISS against r²SCAN": {"on_each_member's_sign": {"agree": 5, "disagree": 0}, "on_each_pair's_order": {"agree": 3, "disagree": 0, "too_close_to_tell": 7}, "mean_difference": -0.438, "mean_absolute_difference_as_percent_of_the_mean_size": 48.0, "mean_absolute_difference_in_changes_between_members_as_percent_of_their_mean_size": null}, "HSE06, relaxed against r²SCAN": {"on_each_member's_sign": {"agree": 5, "disagree": 0}, "on_each_pair's_order": {"agree": 3, "disagree": 0, "too_close_to_tell": 7}, "mean_difference": -0.22, "mean_absolute_difference_as_percent_of_the_mean_size": 24.1, "mean_absolute_difference_in_changes_between_members_as_percent_of_their_mean_size": null}}}, {"quantity": "the mean over sites of the formation energy at charge +1, in eV", "methods_and_checks": ["Plane-wave PAW DFT in our DFT code, in periodic amorphous cells of about 72 metal atoms that a learned potential quenched and r²SCAN relaxed. r²SCAN found the structures, and the hybrids are single points there. DD-PBE0 has 1/ε∞ of exact exchange, and HISS is a double range-separated hybrid. Each site is an O that was chosen at random, apart from its cell's others. \"HSE06, relaxed\" is no single point, but has each structure converged again in HSE06. At each charge DFT relaxed starting structures about the site. Where a first round of those gave a form of the wanted sort, with an even number of electrons, a learned potential proposed more. The lowest form of that sort was taken, which needn't be the lowest in the cell. Where hops were searched, it then settled, step by step, into any lower minimum that it reaches with its charge kept, either over less than 0.2 eV or, if that minimum is no hop away, by a way no higher than its lowest hop. The film wasn't annealed about it. At +1 it's the ion F⁻ at the chosen O's site, or within 2.5 Å of it. At −1, r²SCAN searched for a form that traps two further electrons on metals, of which one lies within 4.2 Å of that site or of the ion. Where there is none, or the level (+1/−1) lies over the conduction edge, it's a shallow donor as far as this search shows, and any such trap is at most metastable. Its starts had the ion at or beside its site, so that form and level are for an ion that has had no time to diffuse away. Parting into a neutral vacancy and a distant ion is often lower, and is estimated apart, where both were calculated. That adds the vacancy's formation energy to that of the added ion that is its cell's lowest in r²SCAN, with no interaction or barrier. Charge 0 wasn't searched, since all three traps of one electron that we tested gave it to the band in a larger cell. A formation energy has the Fermi level at the same method's conduction edge, counts F from ½F₂ and O from ½O₂ at rest, and has Kumagai and Oba's correction for a charge's images. A level (q/q′) is the Fermi level at which those charges' lowest forms tie. Unless they say otherwise, levels are counted from the same method's conduction edge in the perfect cell, with its atoms at rest, so a positive one is in the band. The valence edge is that cell's highest filled level, and a level under it means that the holes would rather be in the band. Two charges' forms may lie at different places, and what is calculated from both then includes the energy of that move. A site that has no such form, as one that traps nothing, has no value. Two sites that lead to one form count once. The methods share their sites, so they can agree on a difference that is only the sites' scatter. At 30 sites of ten such defects in three compositions, r²SCAN's search was repeated with up to twice the starts and other random shakes. Of their 55 forms, 51 kept their energy within 0.05 eV. The other four differed by 0.3 to 0.5 eV (20 to 35% of r²SCAN's mean gap), two each way, so a search can miss a lower form. The two that fell were among the five traps beside F or Cl, so the level (+1/−1) may well be too high, there by 0.15 eV. In cells four times as large, relaxed again in r²SCAN at the lower cutoff and with no new search, 55 formation energies moved by 0.13 eV, and 39 levels by 0.12 (root mean squares; both about 9% of that gap). Those of charged added O, of two holes and of two trapped electrons moved by up to 0.5. At the same structures, 16 r²SCAN levels differed in VASP by 0.04 eV, and 47 formation energies by 0.08 (root mean squares; 3 and 6% of that gap). From each method's conduction edge, 27 two-electron levels of added O, and of N, F or Cl in an O's place, lay on average 0.60 eV higher in r²SCAN than in the RPA with G₀W₀'s edge, and 0.42 higher in HSE06 (20 and 14% of G₀W₀'s gap). DD-PBE0's and HISS's differed from the RPA's by 2 and 4% of it (root mean squares). No energy or level of this defect in an amorphous film was compared with a measurement, so those and their trends with composition are unchecked. In crystals, the enthalpies of making ZnF₂ and GaF₃ from their metals' oxides and F₂, with O₂ given off, were compared with measured ones, at 298 K and with r²SCAN's harmonic modes. HSE06's were 2.5% off (0.05 eV for each F; a root mean square), within our bar of 0.2 eV, r²SCAN's and DD-PBE0's 3%, and HISS's 6%. In crystalline In₂O₃ and ZnO, r²SCAN's search found no form that traps further electrons. That agrees with measured films of In₂O₃ and (Mg,Zn)O, in which F is a shallow donor, though most of their F gives no carrier. HSE06's gap of amorphous InGaZnO₄ is 21% under measured ones, and DD-PBE0's and HISS's are 8 to 9% over."], "members": [{"member": "In:Ga:Zn = 1:1:0, cooled at 10 K/ps", "note": "Over 16 of 16 sites, with a standard error of about 0.06. At 1 of the 16 sites r²SCAN found no trap for further electrons at the defect. Hops were searched at 16 sites, which lets a form settle lower.", "r²SCAN": -0.97, "HSE06": -0.77, "DD-PBE0": -0.38, "HISS": -0.41, "HSE06, relaxed": -0.73}, {"member": "In:Ga:Zn = 2:2:1, cooled at 10 K/ps", "note": "Over 16 of 16 sites, with a standard error of about 0.07. At 1 of the 16 sites r²SCAN found no trap for further electrons at the defect. Hops were searched at 16 sites, which lets a form settle lower.", "r²SCAN": -1.19, "HSE06": -0.95, "DD-PBE0": -0.55, "HISS": -0.59, "HSE06, relaxed": -0.92}, {"member": "In:Ga:Zn = 1:1:1, cooled at 10 K/ps", "note": "Over 30 of 32 sites, with a standard error of about 0.06. At 1 of the 32 sites r²SCAN found no trap for further electrons at the defect. Hops were searched at 32 sites, which lets a form settle lower.", "r²SCAN": -1.09, "HSE06": -0.87, "DD-PBE0": -0.48, "HISS": -0.53, "HSE06, relaxed": -0.83}, {"member": "In:Ga:Zn = 1:1:2, cooled at 30 K/ps", "note": "Over 16 of 16 sites, with a standard error of about 0.07. Hops were searched at 16 sites, which lets a form settle lower.", "r²SCAN": -0.93, "HSE06": -0.69, "DD-PBE0": -0.28, "HISS": -0.33, "HSE06, relaxed": -0.66}, {"member": "In:Ga:Zn = 1:1:4, cooled at 10 K/ps", "note": "Over 12 of 12 sites, with a standard error of about 0.08. Hops were searched at 12 sites, which lets a form settle lower.", "r²SCAN": -1.04, "HSE06": -0.8, "DD-PBE0": -0.43, "HISS": -0.46, "HSE06, relaxed": -0.78}], "agreement": {"margin": 0.12, "all methods": {"on_each_member's_sign": {"agree": 5, "disagree": 0}, "on_each_pair's_order": {"agree": 3, "disagree": 0, "too_close_to_tell": 7}}, "HSE06 against r²SCAN": {"on_each_member's_sign": {"agree": 5, "disagree": 0}, "on_each_pair's_order": {"agree": 4, "disagree": 0, "too_close_to_tell": 6}, "mean_difference": 0.228, "mean_absolute_difference_as_percent_of_the_mean_size": 21.8, "mean_absolute_difference_in_changes_between_members_as_percent_of_their_mean_size": 15.6}, "DD-PBE0 against r²SCAN": {"on_each_member's_sign": {"agree": 5, "disagree": 0}, "on_each_pair's_order": {"agree": 3, "disagree": 0, "too_close_to_tell": 7}, "mean_difference": 0.62, "mean_absolute_difference_as_percent_of_the_mean_size": 59.4, "mean_absolute_difference_in_changes_between_members_as_percent_of_their_mean_size": 23.4}, "HISS against r²SCAN": {"on_each_member's_sign": {"agree": 5, "disagree": 0}, "on_each_pair's_order": {"agree": 4, "disagree": 0, "too_close_to_tell": 6}, "mean_difference": 0.58, "mean_absolute_difference_as_percent_of_the_mean_size": 55.6, "mean_absolute_difference_in_changes_between_members_as_percent_of_their_mean_size": 18.8}, "HSE06, relaxed against r²SCAN": {"on_each_member's_sign": {"agree": 5, "disagree": 0}, "on_each_pair's_order": {"agree": 4, "disagree": 0, "too_close_to_tell": 6}, "mean_difference": 0.26, "mean_absolute_difference_as_percent_of_the_mean_size": 24.9, "mean_absolute_difference_in_changes_between_members_as_percent_of_their_mean_size": 10.9}}}, {"quantity": "the mean over sites of the formation energy at charge −1, in eV", "methods_and_checks": ["Plane-wave PAW DFT in our DFT code, in periodic amorphous cells of about 72 metal atoms that a learned potential quenched and r²SCAN relaxed. r²SCAN found the structures, and the hybrids are single points there. DD-PBE0 has 1/ε∞ of exact exchange, and HISS is a double range-separated hybrid. Each site is an O that was chosen at random, apart from its cell's others. \"HSE06, relaxed\" is no single point, but has each structure converged again in HSE06. At each charge DFT relaxed starting structures about the site. Where a first round of those gave a form of the wanted sort, with an even number of electrons, a learned potential proposed more. The lowest form of that sort was taken, which needn't be the lowest in the cell. Where hops were searched, it then settled, step by step, into any lower minimum that it reaches with its charge kept, either over less than 0.2 eV or, if that minimum is no hop away, by a way no higher than its lowest hop. The film wasn't annealed about it. At +1 it's the ion F⁻ at the chosen O's site, or within 2.5 Å of it. At −1, r²SCAN searched for a form that traps two further electrons on metals, of which one lies within 4.2 Å of that site or of the ion. Where there is none, or the level (+1/−1) lies over the conduction edge, it's a shallow donor as far as this search shows, and any such trap is at most metastable. Its starts had the ion at or beside its site, so that form and level are for an ion that has had no time to diffuse away. Parting into a neutral vacancy and a distant ion is often lower, and is estimated apart, where both were calculated. That adds the vacancy's formation energy to that of the added ion that is its cell's lowest in r²SCAN, with no interaction or barrier. Charge 0 wasn't searched, since all three traps of one electron that we tested gave it to the band in a larger cell. A formation energy has the Fermi level at the same method's conduction edge, counts F from ½F₂ and O from ½O₂ at rest, and has Kumagai and Oba's correction for a charge's images. A level (q/q′) is the Fermi level at which those charges' lowest forms tie. Unless they say otherwise, levels are counted from the same method's conduction edge in the perfect cell, with its atoms at rest, so a positive one is in the band. The valence edge is that cell's highest filled level, and a level under it means that the holes would rather be in the band. Two charges' forms may lie at different places, and what is calculated from both then includes the energy of that move. A site that has no such form, as one that traps nothing, has no value. Two sites that lead to one form count once. The methods share their sites, so they can agree on a difference that is only the sites' scatter. At 30 sites of ten such defects in three compositions, r²SCAN's search was repeated with up to twice the starts and other random shakes. Of their 55 forms, 51 kept their energy within 0.05 eV. The other four differed by 0.3 to 0.5 eV (20 to 35% of r²SCAN's mean gap), two each way, so a search can miss a lower form. The two that fell were among the five traps beside F or Cl, so the level (+1/−1) may well be too high, there by 0.15 eV. In cells four times as large, relaxed again in r²SCAN at the lower cutoff and with no new search, 55 formation energies moved by 0.13 eV, and 39 levels by 0.12 (root mean squares; both about 9% of that gap). Those of charged added O, of two holes and of two trapped electrons moved by up to 0.5. At the same structures, 16 r²SCAN levels differed in VASP by 0.04 eV, and 47 formation energies by 0.08 (root mean squares; 3 and 6% of that gap). From each method's conduction edge, 27 two-electron levels of added O, and of N, F or Cl in an O's place, lay on average 0.60 eV higher in r²SCAN than in the RPA with G₀W₀'s edge, and 0.42 higher in HSE06 (20 and 14% of G₀W₀'s gap). DD-PBE0's and HISS's differed from the RPA's by 2 and 4% of it (root mean squares). No energy or level of this defect in an amorphous film was compared with a measurement, so those and their trends with composition are unchecked. In crystals, the enthalpies of making ZnF₂ and GaF₃ from their metals' oxides and F₂, with O₂ given off, were compared with measured ones, at 298 K and with r²SCAN's harmonic modes. HSE06's were 2.5% off (0.05 eV for each F; a root mean square), within our bar of 0.2 eV, r²SCAN's and DD-PBE0's 3%, and HISS's 6%. In crystalline In₂O₃ and ZnO, r²SCAN's search found no form that traps further electrons. That agrees with measured films of In₂O₃ and (Mg,Zn)O, in which F is a shallow donor, though most of their F gives no carrier. HSE06's gap of amorphous InGaZnO₄ is 21% under measured ones, and DD-PBE0's and HISS's are 8 to 9% over."], "members": [{"member": "In:Ga:Zn = 1:1:0, cooled at 10 K/ps", "note": "Over 15 of 16 sites, with a standard error of about 0.15. At 1 of the 16 sites r²SCAN found no trap for further electrons at the defect. At 8 of the 15 the trap is shallow in r²SCAN, and a larger cell may not hold it. Hops were searched at 16 sites, which lets a form settle lower.", "r²SCAN": 1.01, "HSE06": 0.87, "DD-PBE0": 0.49, "HISS": 0.66, "HSE06, relaxed": 0.83}, {"member": "In:Ga:Zn = 2:2:1, cooled at 10 K/ps", "note": "Over 14 of 16 sites, with a standard error of about 0.12. At 1 of the 16 sites r²SCAN found no trap for further electrons at the defect. At 11 of the 14 the trap is shallow in r²SCAN, and a larger cell may not hold it. Hops were searched at 16 sites, which lets a form settle lower.", "r²SCAN": 0.6, "HSE06": 0.43, "DD-PBE0": 0.04, "HISS": 0.24, "HSE06, relaxed": 0.37}, {"member": "In:Ga:Zn = 1:1:1, cooled at 10 K/ps", "note": "Over 30 of 32 sites, with a standard error of about 0.13. At 1 of the 32 sites r²SCAN found no trap for further electrons at the defect. At 19 of the 30 the trap is shallow in r²SCAN, and a larger cell may not hold it. Hops were searched at 32 sites, which lets a form settle lower.", "r²SCAN": 0.86, "HSE06": 0.74, "DD-PBE0": 0.36, "HISS": 0.58, "HSE06, relaxed": 0.7}, {"member": "In:Ga:Zn = 1:1:2, cooled at 30 K/ps", "note": "Over 13 of 16 sites, with a standard error of about 0.19. At 10 of the 13 the trap is shallow in r²SCAN, and a larger cell may not hold it. Hops were searched at 16 sites, which lets a form settle lower.", "r²SCAN": 0.58, "HSE06": 0.45, "DD-PBE0": 0.07, "HISS": 0.36, "HSE06, relaxed": 0.41}, {"member": "In:Ga:Zn = 1:1:4, cooled at 10 K/ps", "note": "Over 12 of 12 sites, with a standard error of about 0.13. At 8 of the 12 the trap is shallow in r²SCAN, and a larger cell may not hold it. Hops were searched at 12 sites, which lets a form settle lower.", "r²SCAN": 0.84, "HSE06": 0.7, "DD-PBE0": 0.34, "HISS": 0.54, "HSE06, relaxed": 0.66}], "agreement": {"margin": 0.27, "all methods": {"on_each_member's_sign": {"agree": 3, "disagree": 0, "too_close_to_tell": 2}, "on_each_pair's_order": {"agree": 2, "disagree": 0, "too_close_to_tell": 8}}, "HSE06 against r²SCAN": {"on_each_member's_sign": {"agree": 5, "disagree": 0}, "on_each_pair's_order": {"agree": 3, "disagree": 0, "too_close_to_tell": 7}, "mean_difference": -0.14, "mean_absolute_difference_as_percent_of_the_mean_size": 18.0, "mean_absolute_difference_in_changes_between_members_as_percent_of_their_mean_size": null}, "DD-PBE0 against r²SCAN": {"on_each_member's_sign": {"agree": 3, "disagree": 0, "too_close_to_tell": 2}, "on_each_pair's_order": {"agree": 3, "disagree": 0, "too_close_to_tell": 7}, "mean_difference": -0.518, "mean_absolute_difference_as_percent_of_the_mean_size": 66.6, "mean_absolute_difference_in_changes_between_members_as_percent_of_their_mean_size": null}, "HISS against r²SCAN": {"on_each_member's_sign": {"agree": 4, "disagree": 0, "too_close_to_tell": 1}, "on_each_pair's_order": {"agree": 2, "disagree": 0, "too_close_to_tell": 8}, "mean_difference": -0.302, "mean_absolute_difference_as_percent_of_the_mean_size": 38.8, "mean_absolute_difference_in_changes_between_members_as_percent_of_their_mean_size": null}, "HSE06, relaxed against r²SCAN": {"on_each_member's_sign": {"agree": 5, "disagree": 0}, "on_each_pair's_order": {"agree": 3, "disagree": 0, "too_close_to_tell": 7}, "mean_difference": -0.184, "mean_absolute_difference_as_percent_of_the_mean_size": 23.7, "mean_absolute_difference_in_changes_between_members_as_percent_of_their_mean_size": null}}}, {"quantity": "the mean over sites of the Fermi level at which the ion at charge +1 would take two electrons and part into a neutral vacancy and a distant ion, from the conduction edge, in eV", "methods_and_checks": ["Plane-wave PAW DFT in our DFT code, in periodic amorphous cells of about 72 metal atoms that a learned potential quenched and r²SCAN relaxed. r²SCAN found the structures, and the hybrids are single points there. DD-PBE0 has 1/ε∞ of exact exchange, and HISS is a double range-separated hybrid. Each site is an O that was chosen at random, apart from its cell's others. \"HSE06, relaxed\" is no single point, but has each structure converged again in HSE06. At each charge DFT relaxed starting structures about the site. Where a first round of those gave a form of the wanted sort, with an even number of electrons, a learned potential proposed more. The lowest form of that sort was taken, which needn't be the lowest in the cell. Where hops were searched, it then settled, step by step, into any lower minimum that it reaches with its charge kept, either over less than 0.2 eV or, if that minimum is no hop away, by a way no higher than its lowest hop. The film wasn't annealed about it. At +1 it's the ion F⁻ at the chosen O's site, or within 2.5 Å of it. At −1, r²SCAN searched for a form that traps two further electrons on metals, of which one lies within 4.2 Å of that site or of the ion. Where there is none, or the level (+1/−1) lies over the conduction edge, it's a shallow donor as far as this search shows, and any such trap is at most metastable. Its starts had the ion at or beside its site, so that form and level are for an ion that has had no time to diffuse away. Parting into a neutral vacancy and a distant ion is often lower, and is estimated apart, where both were calculated. That adds the vacancy's formation energy to that of the added ion that is its cell's lowest in r²SCAN, with no interaction or barrier. Charge 0 wasn't searched, since all three traps of one electron that we tested gave it to the band in a larger cell. A formation energy has the Fermi level at the same method's conduction edge, counts F from ½F₂ and O from ½O₂ at rest, and has Kumagai and Oba's correction for a charge's images. A level (q/q′) is the Fermi level at which those charges' lowest forms tie. Unless they say otherwise, levels are counted from the same method's conduction edge in the perfect cell, with its atoms at rest, so a positive one is in the band. The valence edge is that cell's highest filled level, and a level under it means that the holes would rather be in the band. Two charges' forms may lie at different places, and what is calculated from both then includes the energy of that move. A site that has no such form, as one that traps nothing, has no value. Two sites that lead to one form count once. The methods share their sites, so they can agree on a difference that is only the sites' scatter. At 30 sites of ten such defects in three compositions, r²SCAN's search was repeated with up to twice the starts and other random shakes. Of their 55 forms, 51 kept their energy within 0.05 eV. The other four differed by 0.3 to 0.5 eV (20 to 35% of r²SCAN's mean gap), two each way, so a search can miss a lower form. The two that fell were among the five traps beside F or Cl, so the level (+1/−1) may well be too high, there by 0.15 eV. In cells four times as large, relaxed again in r²SCAN at the lower cutoff and with no new search, 55 formation energies moved by 0.13 eV, and 39 levels by 0.12 (root mean squares; both about 9% of that gap). Those of charged added O, of two holes and of two trapped electrons moved by up to 0.5. At the same structures, 16 r²SCAN levels differed in VASP by 0.04 eV, and 47 formation energies by 0.08 (root mean squares; 3 and 6% of that gap). From each method's conduction edge, 27 two-electron levels of added O, and of N, F or Cl in an O's place, lay on average 0.60 eV higher in r²SCAN than in the RPA with G₀W₀'s edge, and 0.42 higher in HSE06 (20 and 14% of G₀W₀'s gap). DD-PBE0's and HISS's differed from the RPA's by 2 and 4% of it (root mean squares). No energy or level of this defect in an amorphous film was compared with a measurement, so those and their trends with composition are unchecked. In crystals, the enthalpies of making ZnF₂ and GaF₃ from their metals' oxides and F₂, with O₂ given off, were compared with measured ones, at 298 K and with r²SCAN's harmonic modes. HSE06's were 2.5% off (0.05 eV for each F; a root mean square), within our bar of 0.2 eV, r²SCAN's and DD-PBE0's 3%, and HISS's 6%. In crystalline In₂O₃ and ZnO, r²SCAN's search found no form that traps further electrons. That agrees with measured films of In₂O₃ and (Mg,Zn)O, in which F is a shallow donor, though most of their F gives no carrier. HSE06's gap of amorphous InGaZnO₄ is 21% under measured ones, and DD-PBE0's and HISS's are 8 to 9% over."], "members": [{"member": "In:Ga:Zn = 1:1:0, cooled at 10 K/ps", "note": "Over 12 of 16 sites, with a standard error of about 0.07. Those that have it needn't be typical. Hops were searched at 16 sites, which lets a form settle lower.", "r²SCAN": 0.73, "HSE06": 0.59, "DD-PBE0": 0.21, "HISS": 0.35, "HSE06, relaxed": 0.55}, {"member": "In:Ga:Zn = 1:1:1, cooled at 10 K/ps", "note": "Over 29 of 32 sites, with a standard error of about 0.04. At 4 of the 29 the vacancy is shallow in r²SCAN. Hops were searched at 32 sites, which lets a form settle lower.", "r²SCAN": 0.77, "HSE06": 0.57, "DD-PBE0": 0.18, "HISS": 0.27, "HSE06, relaxed": 0.53}, {"member": "In:Ga:Zn = 1:1:2, cooled at 30 K/ps", "note": "Over 14 of 16 sites, with a standard error of about 0.06. Hops were searched at 16 sites, which lets a form settle lower.", "r²SCAN": 0.49, "HSE06": 0.3, "DD-PBE0": -0.1, "HISS": 0.03, "HSE06, relaxed": 0.27}, {"member": "In:Ga:Zn = 1:1:4, cooled at 10 K/ps", "note": "Over 9 of 12 sites, with a standard error of about 0.07. Those that have it needn't be typical. Hops were searched at 12 sites, which lets a form settle lower.", "r²SCAN": 0.73, "HSE06": 0.54, "DD-PBE0": 0.17, "HISS": 0.31, "HSE06, relaxed": 0.51}], "agreement": {"margin": 0.09, "all methods": {"on_each_member's_sign": {"agree": 3, "disagree": 1}, "on_each_pair's_order": {"agree": 3, "disagree": 0, "too_close_to_tell": 3}}, "HSE06 against r²SCAN": {"on_each_member's_sign": {"agree": 4, "disagree": 0}, "on_each_pair's_order": {"agree": 3, "disagree": 0, "too_close_to_tell": 3}, "mean_difference": -0.18, "mean_absolute_difference_as_percent_of_the_mean_size": 26.5, "mean_absolute_difference_in_changes_between_members_as_percent_of_their_mean_size": 21.4}, "DD-PBE0 against r²SCAN": {"on_each_member's_sign": {"agree": 3, "disagree": 1}, "on_each_pair's_order": {"agree": 3, "disagree": 0, "too_close_to_tell": 3}, "mean_difference": -0.565, "mean_absolute_difference_as_percent_of_the_mean_size": 83.1, "mean_absolute_difference_in_changes_between_members_as_percent_of_their_mean_size": 28.6}, "HISS against r²SCAN": {"on_each_member's_sign": {"agree": 3, "disagree": 0, "too_close_to_tell": 1}, "on_each_pair's_order": {"agree": 3, "disagree": 0, "too_close_to_tell": 3}, "mean_difference": -0.44, "mean_absolute_difference_as_percent_of_the_mean_size": 64.7, "mean_absolute_difference_in_changes_between_members_as_percent_of_their_mean_size": 47.6}, "HSE06, relaxed against r²SCAN": {"on_each_member's_sign": {"agree": 4, "disagree": 0}, "on_each_pair's_order": {"agree": 3, "disagree": 0, "too_close_to_tell": 3}, "mean_difference": -0.215, "mean_absolute_difference_as_percent_of_the_mean_size": 31.6, "mean_absolute_difference_in_changes_between_members_as_percent_of_their_mean_size": 21.4}}}, {"quantity": "the mean over sites of the energy of filling the same site's vacancy from ½F₂, from charge 0 to +1, with electrons at the conduction edge, in eV", "methods_and_checks": ["Plane-wave PAW DFT in our DFT code, in periodic amorphous cells of about 72 metal atoms that a learned potential quenched and r²SCAN relaxed. r²SCAN found the structures, and the hybrids are single points there. DD-PBE0 has 1/ε∞ of exact exchange, and HISS is a double range-separated hybrid. Each site is an O that was chosen at random, apart from its cell's others. \"HSE06, relaxed\" is no single point, but has each structure converged again in HSE06. At each charge DFT relaxed starting structures about the site. Where a first round of those gave a form of the wanted sort, with an even number of electrons, a learned potential proposed more. The lowest form of that sort was taken, which needn't be the lowest in the cell. Where hops were searched, it then settled, step by step, into any lower minimum that it reaches with its charge kept, either over less than 0.2 eV or, if that minimum is no hop away, by a way no higher than its lowest hop. The film wasn't annealed about it. At +1 it's the ion F⁻ at the chosen O's site, or within 2.5 Å of it. At −1, r²SCAN searched for a form that traps two further electrons on metals, of which one lies within 4.2 Å of that site or of the ion. Where there is none, or the level (+1/−1) lies over the conduction edge, it's a shallow donor as far as this search shows, and any such trap is at most metastable. Its starts had the ion at or beside its site, so that form and level are for an ion that has had no time to diffuse away. Parting into a neutral vacancy and a distant ion is often lower, and is estimated apart, where both were calculated. That adds the vacancy's formation energy to that of the added ion that is its cell's lowest in r²SCAN, with no interaction or barrier. Charge 0 wasn't searched, since all three traps of one electron that we tested gave it to the band in a larger cell. A formation energy has the Fermi level at the same method's conduction edge, counts F from ½F₂ and O from ½O₂ at rest, and has Kumagai and Oba's correction for a charge's images. A level (q/q′) is the Fermi level at which those charges' lowest forms tie. Unless they say otherwise, levels are counted from the same method's conduction edge in the perfect cell, with its atoms at rest, so a positive one is in the band. The valence edge is that cell's highest filled level, and a level under it means that the holes would rather be in the band. Two charges' forms may lie at different places, and what is calculated from both then includes the energy of that move. A site that has no such form, as one that traps nothing, has no value. Two sites that lead to one form count once. The methods share their sites, so they can agree on a difference that is only the sites' scatter. At 30 sites of ten such defects in three compositions, r²SCAN's search was repeated with up to twice the starts and other random shakes. Of their 55 forms, 51 kept their energy within 0.05 eV. The other four differed by 0.3 to 0.5 eV (20 to 35% of r²SCAN's mean gap), two each way, so a search can miss a lower form. The two that fell were among the five traps beside F or Cl, so the level (+1/−1) may well be too high, there by 0.15 eV. In cells four times as large, relaxed again in r²SCAN at the lower cutoff and with no new search, 55 formation energies moved by 0.13 eV, and 39 levels by 0.12 (root mean squares; both about 9% of that gap). Those of charged added O, of two holes and of two trapped electrons moved by up to 0.5. At the same structures, 16 r²SCAN levels differed in VASP by 0.04 eV, and 47 formation energies by 0.08 (root mean squares; 3 and 6% of that gap). From each method's conduction edge, 27 two-electron levels of added O, and of N, F or Cl in an O's place, lay on average 0.60 eV higher in r²SCAN than in the RPA with G₀W₀'s edge, and 0.42 higher in HSE06 (20 and 14% of G₀W₀'s gap). DD-PBE0's and HISS's differed from the RPA's by 2 and 4% of it (root mean squares). No energy or level of this defect in an amorphous film was compared with a measurement, so those and their trends with composition are unchecked. In crystals, the enthalpies of making ZnF₂ and GaF₃ from their metals' oxides and F₂, with O₂ given off, were compared with measured ones, at 298 K and with r²SCAN's harmonic modes. HSE06's were 2.5% off (0.05 eV for each F; a root mean square), within our bar of 0.2 eV, r²SCAN's and DD-PBE0's 3%, and HISS's 6%. In crystalline In₂O₃ and ZnO, r²SCAN's search found no form that traps further electrons. That agrees with measured films of In₂O₃ and (Mg,Zn)O, in which F is a shallow donor, though most of their F gives no carrier. HSE06's gap of amorphous InGaZnO₄ is 21% under measured ones, and DD-PBE0's and HISS's are 8 to 9% over."], "members": [{"member": "In:Ga:Zn = 1:1:0, cooled at 10 K/ps", "note": "Over 12 of 16 sites, with a standard error of about 0.13. Those that have it needn't be typical. Hops were searched at 16 sites, which lets a form settle lower.", "r²SCAN": -4.64, "HSE06": -4.28, "DD-PBE0": -3.96, "HISS": -4.42, "HSE06, relaxed": -4.23}, {"member": "In:Ga:Zn = 1:1:1, cooled at 10 K/ps", "note": "Over 29 of 32 sites, with a standard error of about 0.07. Hops were searched at 32 sites, which lets a form settle lower.", "r²SCAN": -4.9, "HSE06": -4.5, "DD-PBE0": -4.18, "HISS": -4.61, "HSE06, relaxed": -4.46}, {"member": "In:Ga:Zn = 1:1:2, cooled at 30 K/ps", "note": "Over 13 of 16 sites, with a standard error of about 0.10. Hops were searched at 16 sites, which lets a form settle lower.", "r²SCAN": -4.49, "HSE06": -4.1, "DD-PBE0": -3.77, "HISS": -4.2, "HSE06, relaxed": -4.07}, {"member": "In:Ga:Zn = 1:1:4, cooled at 10 K/ps", "note": "Over 9 of 12 sites, with a standard error of about 0.10. Those that have it needn't be typical. Hops were searched at 12 sites, which lets a form settle lower.", "r²SCAN": -4.69, "HSE06": -4.29, "DD-PBE0": -3.97, "HISS": -4.44, "HSE06, relaxed": -4.25}], "agreement": {"margin": 0.19, "all methods": {"on_each_member's_sign": {"agree": 4, "disagree": 0}, "on_each_pair's_order": {"agree": 1, "disagree": 0, "too_close_to_tell": 5}}, "HSE06 against r²SCAN": {"on_each_member's_sign": {"agree": 4, "disagree": 0}, "on_each_pair's_order": {"agree": 3, "disagree": 0, "too_close_to_tell": 3}, "mean_difference": 0.388, "mean_absolute_difference_as_percent_of_the_mean_size": 8.3, "mean_absolute_difference_in_changes_between_members_as_percent_of_their_mean_size": 10.2}, "DD-PBE0 against r²SCAN": {"on_each_member's_sign": {"agree": 4, "disagree": 0}, "on_each_pair's_order": {"agree": 4, "disagree": 0, "too_close_to_tell": 2}, "mean_difference": 0.71, "mean_absolute_difference_as_percent_of_the_mean_size": 15.2, "mean_absolute_difference_in_changes_between_members_as_percent_of_their_mean_size": 9.4}, "HISS against r²SCAN": {"on_each_member's_sign": {"agree": 4, "disagree": 0}, "on_each_pair's_order": {"agree": 2, "disagree": 0, "too_close_to_tell": 4}, "mean_difference": 0.262, "mean_absolute_difference_as_percent_of_the_mean_size": 5.6, "mean_absolute_difference_in_changes_between_members_as_percent_of_their_mean_size": 19.5}, "HSE06, relaxed against r²SCAN": {"on_each_member's_sign": {"agree": 4, "disagree": 0}, "on_each_pair's_order": {"agree": 3, "disagree": 0, "too_close_to_tell": 3}, "mean_difference": 0.427, "mean_absolute_difference_as_percent_of_the_mean_size": 9.1, "mean_absolute_difference_in_changes_between_members_as_percent_of_their_mean_size": 8.6}}}, {"quantity": "the mean over sites of the energy of filling the same site's vacancy from ½F₂, from charge +2 to +1, with electrons at the conduction edge, in eV", "methods_and_checks": ["Plane-wave PAW DFT in our DFT code, in periodic amorphous cells of about 72 metal atoms that a learned potential quenched and r²SCAN relaxed. r²SCAN found the structures, and the hybrids are single points there. DD-PBE0 has 1/ε∞ of exact exchange, and HISS is a double range-separated hybrid. Each site is an O that was chosen at random, apart from its cell's others. \"HSE06, relaxed\" is no single point, but has each structure converged again in HSE06. At each charge DFT relaxed starting structures about the site. Where a first round of those gave a form of the wanted sort, with an even number of electrons, a learned potential proposed more. The lowest form of that sort was taken, which needn't be the lowest in the cell. Where hops were searched, it then settled, step by step, into any lower minimum that it reaches with its charge kept, either over less than 0.2 eV or, if that minimum is no hop away, by a way no higher than its lowest hop. The film wasn't annealed about it. At +1 it's the ion F⁻ at the chosen O's site, or within 2.5 Å of it. At −1, r²SCAN searched for a form that traps two further electrons on metals, of which one lies within 4.2 Å of that site or of the ion. Where there is none, or the level (+1/−1) lies over the conduction edge, it's a shallow donor as far as this search shows, and any such trap is at most metastable. Its starts had the ion at or beside its site, so that form and level are for an ion that has had no time to diffuse away. Parting into a neutral vacancy and a distant ion is often lower, and is estimated apart, where both were calculated. That adds the vacancy's formation energy to that of the added ion that is its cell's lowest in r²SCAN, with no interaction or barrier. Charge 0 wasn't searched, since all three traps of one electron that we tested gave it to the band in a larger cell. A formation energy has the Fermi level at the same method's conduction edge, counts F from ½F₂ and O from ½O₂ at rest, and has Kumagai and Oba's correction for a charge's images. A level (q/q′) is the Fermi level at which those charges' lowest forms tie. Unless they say otherwise, levels are counted from the same method's conduction edge in the perfect cell, with its atoms at rest, so a positive one is in the band. The valence edge is that cell's highest filled level, and a level under it means that the holes would rather be in the band. Two charges' forms may lie at different places, and what is calculated from both then includes the energy of that move. A site that has no such form, as one that traps nothing, has no value. Two sites that lead to one form count once. The methods share their sites, so they can agree on a difference that is only the sites' scatter. At 30 sites of ten such defects in three compositions, r²SCAN's search was repeated with up to twice the starts and other random shakes. Of their 55 forms, 51 kept their energy within 0.05 eV. The other four differed by 0.3 to 0.5 eV (20 to 35% of r²SCAN's mean gap), two each way, so a search can miss a lower form. The two that fell were among the five traps beside F or Cl, so the level (+1/−1) may well be too high, there by 0.15 eV. In cells four times as large, relaxed again in r²SCAN at the lower cutoff and with no new search, 55 formation energies moved by 0.13 eV, and 39 levels by 0.12 (root mean squares; both about 9% of that gap). Those of charged added O, of two holes and of two trapped electrons moved by up to 0.5. At the same structures, 16 r²SCAN levels differed in VASP by 0.04 eV, and 47 formation energies by 0.08 (root mean squares; 3 and 6% of that gap). From each method's conduction edge, 27 two-electron levels of added O, and of N, F or Cl in an O's place, lay on average 0.60 eV higher in r²SCAN than in the RPA with G₀W₀'s edge, and 0.42 higher in HSE06 (20 and 14% of G₀W₀'s gap). DD-PBE0's and HISS's differed from the RPA's by 2 and 4% of it (root mean squares). No energy or level of this defect in an amorphous film was compared with a measurement, so those and their trends with composition are unchecked. In crystals, the enthalpies of making ZnF₂ and GaF₃ from their metals' oxides and F₂, with O₂ given off, were compared with measured ones, at 298 K and with r²SCAN's harmonic modes. HSE06's were 2.5% off (0.05 eV for each F; a root mean square), within our bar of 0.2 eV, r²SCAN's and DD-PBE0's 3%, and HISS's 6%. In crystalline In₂O₃ and ZnO, r²SCAN's search found no form that traps further electrons. That agrees with measured films of In₂O₃ and (Mg,Zn)O, in which F is a shallow donor, though most of their F gives no carrier. HSE06's gap of amorphous InGaZnO₄ is 21% under measured ones, and DD-PBE0's and HISS's are 8 to 9% over."], "members": [{"member": "In:Ga:Zn = 1:1:0, cooled at 10 K/ps", "note": "Over 12 of 16 sites, with a standard error of about 0.17. Those that have it needn't be typical. Hops were searched at 16 sites, which lets a form settle lower.", "r²SCAN": -4.43, "HSE06": -4.45, "DD-PBE0": -4.92, "HISS": -5.24, "HSE06, relaxed": -4.49}, {"member": "In:Ga:Zn = 1:1:1, cooled at 10 K/ps", "note": "Over 28 of 32 sites, with a standard error of about 0.08. Hops were searched at 32 sites, which lets a form settle lower.", "r²SCAN": -4.56, "HSE06": -4.58, "DD-PBE0": -5.04, "HISS": -5.32, "HSE06, relaxed": -4.6}, {"member": "In:Ga:Zn = 1:1:2, cooled at 30 K/ps", "note": "Over 14 of 16 sites, with a standard error of about 0.14. Hops were searched at 16 sites, which lets a form settle lower.", "r²SCAN": -4.49, "HSE06": -4.54, "DD-PBE0": -5.03, "HISS": -5.25, "HSE06, relaxed": -4.56}, {"member": "In:Ga:Zn = 1:1:4, cooled at 10 K/ps", "note": "Over 9 of 12 sites, with a standard error of about 0.06. Those that have it needn't be typical. Hops were searched at 12 sites, which lets a form settle lower.", "r²SCAN": -4.68, "HSE06": -4.75, "DD-PBE0": -5.19, "HISS": -5.48, "HSE06, relaxed": -4.76}], "agreement": {"margin": 0.24, "all methods": {"on_each_member's_sign": {"agree": 4, "disagree": 0}, "on_each_pair's_order": {"agree": 0, "disagree": 0, "too_close_to_tell": 6}}, "HSE06 against r²SCAN": {"on_each_member's_sign": {"agree": 4, "disagree": 0}, "on_each_pair's_order": {"agree": 1, "disagree": 0, "too_close_to_tell": 5}, "mean_difference": -0.04, "mean_absolute_difference_as_percent_of_the_mean_size": 0.9, "mean_absolute_difference_in_changes_between_members_as_percent_of_their_mean_size": null}, "DD-PBE0 against r²SCAN": {"on_each_member's_sign": {"agree": 4, "disagree": 0}, "on_each_pair's_order": {"agree": 1, "disagree": 0, "too_close_to_tell": 5}, "mean_difference": -0.505, "mean_absolute_difference_as_percent_of_the_mean_size": 11.1, "mean_absolute_difference_in_changes_between_members_as_percent_of_their_mean_size": null}, "HISS against r²SCAN": {"on_each_member's_sign": {"agree": 4, "disagree": 0}, "on_each_pair's_order": {"agree": 0, "disagree": 0, "too_close_to_tell": 6}, "mean_difference": -0.783, "mean_absolute_difference_as_percent_of_the_mean_size": 17.2, "mean_absolute_difference_in_changes_between_members_as_percent_of_their_mean_size": null}, "HSE06, relaxed against r²SCAN": {"on_each_member's_sign": {"agree": 4, "disagree": 0}, "on_each_pair's_order": {"agree": 1, "disagree": 0, "too_close_to_tell": 5}, "mean_difference": -0.0625, "mean_absolute_difference_as_percent_of_the_mean_size": 1.4, "mean_absolute_difference_in_changes_between_members_as_percent_of_their_mean_size": null}}}]}